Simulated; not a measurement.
{"formula": "La6As5Te", "space_group": "C2/m", "property": "optical response and colour of a metal", "method": {"name": "r²SCAN+rVV10", "program": "dft", "known_error": "In our tests on 21 metals, its reflectance near 633 nm missed the measured one by 4 percentage points in the median, but by 19 to 28 in copper, TiN and AuAl₂, and in an earlier test by 38 in VN."}, "notes": ["The spectrum is that of independent particles, without local fields or spin–orbit coupling. The free electrons' damping isn't calculated, but taken as 0.1 eV. The transitions between bands are smeared by 0.1 eV, and their lifetimes, which would smooth peaks and dips, are left out.", "A reflectance is a flat surface's at normal incidence, and the colour is that of its mirror reflection in daylight. They and ε are means over polarisations. The film is free-standing and has that mean ε, and the sunlight is AM1.5G. The sphere is far smaller than the wavelength, and a value for a range is a mean over photon energy.", "r²SCAN+rVV10 misplaces the f levels of La, so the transitions from or to them are unreliable.", "The lowest plasmon is taken as the first energy at which ε₁ rises through zero with an ε₂ under 2, or under 5 if that zero is sharp. The strongest peak of energy loss can lie far higher."], "values": {"unscreened_plasma_energy_of_free_electrons_eV": 2.77, "polarisation_of_plasmon_and_onset": "none, as they are those of the mean ε", "lowest_plasmon_eV": 0.85, "interband_onset_eV": null, "width_of_clear_window_above_plasmon_eV": 0.51, "reflectance_percent": {"450 nm": 32, "550 nm": 32, "633 nm": 34, "650 nm": 35}, "permittivity_at_633_nm": {"ε1": 9.8, "ε2": 8.2}, "interband_ε2": {"0.5 eV": 0.38, "0.75 eV": 0.1, "1 eV": 0.05, "1.25 eV": 0.19, "1.5 eV": 2.9, "2 eV": 8.1, "3 eV": 8.2, "5 eV": 8.2}, "colour_CIELAB": {"L*": 64, "a*": 3, "b*": 0, "C*": 3}, "sunlight_absorbed_by_an_opaque_piece_percent": 66, "daylight_through_a_10_nm_film_percent": 46, "width_of_hyperbolic_range_eV": 0.0, "absorption_of_a_small_sphere_in_water_um2_per_um3": {"400 to 700 nm": 9.7, "700 to 1350 nm": 1.9}, "mean_interband_ε2_from_800_to_2500_nm": 0.54}, "structure": {"cell": {"a": 7.621, "b": 13.199, "c": 7.614, "beta": 109.51}, "sites": [["La", "4i", 0.2395, 0, 0.7574], ["La", "8j", 0.2409, 0.1733, 0.2432], ["As", "2a", 0, 0, 0], ["As", "4g", 0, 0.3368, 0], ["As", "4h", 0, 0.1672, 0.5], ["Te", "2d", 0, 0.5, 0.5]], "relaxed_in": "r²SCAN+rVV10", "starting_structure": "a calculated one from the Alexandria database"}, "ground_state": {"method": "r²SCAN+rVV10", "program": "dft", "energy_above_hull_meV_per_atom": 0, "magnetic_order": "none"}, "notes_on_the_results": {"notes": ["With the transitions between bands, the lowest plasmon lies at 0.85 eV, where the mean ε₁ rises through zero and ε₂, with the free electrons' part, is 1.3.", "Up to 8 eV, the mean ε₂ of the transitions between bands has local peaks of 8.1 at 2.0 eV, 11 at 4.2 eV and 10 at 6.0 eV. It is already over 1 at 0.3 eV, the lowest energy that is looked at, so no onset is given. But it falls under 1 higher up. Counting only energies below 5 eV, it stays there longest from 0.39 eV, and that stretch ends at 1.37 eV. It stays under 1 from the plasmon up to 1.37 eV, which is a clear window of 0.51 eV.", "Between 0.5 and 5 eV, a small sphere of it in water absorbs with its most prominent peak at 0.75 eV, where its cross-section for each volume is 43 μm² per μm³ and ε is −3.6 + 1.9i for the polarisation that absorbs most. The sphere's plasmon needs ε₁ near −3.5 and a small ε₂."]}, "run_times": {"this_property": ["r²SCAN+rVV10 single point with independent-particle optics (12 atoms, 192 k-points, 48-point k-mesh for the optics, 251 bands, k·p interpolation between the k-points): 2.0 min on 16 vCPUs (AMD EPYC)."]}}